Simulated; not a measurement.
{"series": "The ions of Rh(CO)2X, in the gas", "what_changes": "the ligand X", "about": "These values are gathered from the members' own records, and the series may have further members that aren't given here. A pair of members is compared in the methods that have both. The methods disagree on it if two put it in opposite orders, each by more than any stated margin, and it's otherwise too close to tell if one is within that margin. Signs are counted likewise. A percentage is null where the mean size is within the margin. Agreement between methods doesn't show that they're right.", "quantities": [{"quantity": "the vertical ionisation energy, in eV", "methods_and_checks": ["Single points in PySCF, in a triple-zeta basis with diffuse functions (quadruple zeta for CCSD(T)), on ωB97X-D3(BJ) structures, with a shared spin–orbit shift and, unless the value is vertical, zero-point energy. A member may never have been made. The check that follows covers only the members that are marked as within it. On 24 measured vertical ionisation energies of transition metals' compounds (d⁰ and d¹⁰ halides and oxides, metallocenes and two carbonyls), ωB97M-V is off by a mean of 0.22 eV (2.3%), which passes the limit of 5% that was set beforehand, as do its trends."], "members": [{"member": "RhCp(CO)2 (X = Cp)", "ωB97M-V": 7.62, "PBE0-D3(BJ)": 7.61, "r²SCAN-D4": 7.61, "B2GP-PLYP-D3(BJ)": 7.67}, {"member": "Rh(MeCp)(CO)2 (X = MeCp, methylcyclopentadienyl)", "ωB97M-V": 7.49, "PBE0-D3(BJ)": 7.47, "r²SCAN-D4": 7.47, "B2GP-PLYP-D3(BJ)": 7.54}, {"member": "Rh(EtCp)(CO)2 (X = EtCp, ethylcyclopentadienyl)", "ωB97M-V": 7.45, "PBE0-D3(BJ)": 7.42, "r²SCAN-D4": 7.42, "B2GP-PLYP-D3(BJ)": 7.49}, {"member": "Rh(C5Me5)(CO)2 (X = C5Me5, pentamethylcyclopentadienyl)", "ωB97M-V": 6.79, "PBE0-D3(BJ)": 6.74, "r²SCAN-D4": 6.7, "B2GP-PLYP-D3(BJ)": 6.83}, {"member": "Rh(allyl)(CO)2 (X = allyl, allyl)", "ωB97M-V": 7.98, "PBE0-D3(BJ)": 8.03, "r²SCAN-D4": 8.16, "B2GP-PLYP-D3(BJ)": 8.31, "CCSD(T)": 8.16}, {"member": "RhH(CO)2 (X = H)", "ωB97M-V": 8.15, "PBE0-D3(BJ)": 8.26, "r²SCAN-D4": 8.38, "B2GP-PLYP-D3(BJ)": 8.43, "CCSD(T)": 8.3}, {"member": "RhMe(CO)2 (X = Me)", "ωB97M-V": 8.35, "PBE0-D3(BJ)": 8.4, "r²SCAN-D4": 8.48, "B2GP-PLYP-D3(BJ)": 8.64, "CCSD(T)": 8.51}, {"member": "Rh(SiH3)(CO)2 (X = SiH3, silyl)", "ωB97M-V": 8.04, "PBE0-D3(BJ)": 8.12, "r²SCAN-D4": 8.24, "B2GP-PLYP-D3(BJ)": 8.35, "CCSD(T)": 8.23}, {"member": "RhF(CO)2 (X = F)", "ωB97M-V": 9.6, "PBE0-D3(BJ)": 9.63, "r²SCAN-D4": 9.64, "B2GP-PLYP-D3(BJ)": 9.89, "CCSD(T)": 9.77}, {"member": "RhCl(CO)2 (X = Cl)", "ωB97M-V": 9.5, "PBE0-D3(BJ)": 9.49, "r²SCAN-D4": 9.48, "B2GP-PLYP-D3(BJ)": 9.74, "CCSD(T)": 9.64}, {"member": "RhBr(CO)2 (X = Br)", "ωB97M-V": 9.37, "PBE0-D3(BJ)": 9.34, "r²SCAN-D4": 9.29, "B2GP-PLYP-D3(BJ)": 9.58, "CCSD(T)": 9.49}, {"member": "RhI(CO)2 (X = I)", "ωB97M-V": 8.76, "PBE0-D3(BJ)": 8.81, "r²SCAN-D4": 8.81, "B2GP-PLYP-D3(BJ)": 8.89, "CCSD(T)": 8.82}, {"member": "Rh(hfac)(CO)2 (X = hfac, hexafluoroacetylacetonato)", "ωB97M-V": 9.03, "PBE0-D3(BJ)": 9.01, "r²SCAN-D4": 9.01, "B2GP-PLYP-D3(BJ)": 9.33}, {"member": "Rh(thd)(CO)2 (X = thd, 2,2,6,6-tetramethyl-3,5-heptanedionato)", "ωB97M-V": 8.15, "PBE0-D3(BJ)": 8.08, "r²SCAN-D4": 8.04, "B2GP-PLYP-D3(BJ)": 8.43}, {"member": "Rh(Me-amd)(CO)2 (X = Me-amd, N,N'-dimethylacetamidinato)", "ωB97M-V": 7.59, "PBE0-D3(BJ)": 7.52, "r²SCAN-D4": 7.47, "B2GP-PLYP-D3(BJ)": 7.84}, {"member": "Rh(iPr-amd)(CO)2 (X = iPr-amd, N,N'-diisopropylacetamidinato)", "ωB97M-V": 7.38, "PBE0-D3(BJ)": 7.28, "r²SCAN-D4": 7.24, "B2GP-PLYP-D3(BJ)": 7.61}], "agreement": {"margin": 0.05, "all methods": {"on_each_member's_sign": {"agree": 16, "disagree": 0}, "on_each_pair's_order": {"agree": 110, "disagree": 5, "too_close_to_tell": 5}}, "PBE0-D3(BJ) against ωB97M-V": {"on_each_member's_sign": {"agree": 16, "disagree": 0}, "on_each_pair's_order": {"agree": 114, "disagree": 0, "too_close_to_tell": 6}, "mean_difference": -0.0025, "mean_absolute_difference_as_percent_of_the_mean_size": 0.6, "mean_absolute_difference_in_changes_between_members_as_percent_of_their_mean_size": 7.0}, "r²SCAN-D4 against ωB97M-V": {"on_each_member's_sign": {"agree": 16, "disagree": 0}, "on_each_pair's_order": {"agree": 113, "disagree": 2, "too_close_to_tell": 5}, "mean_difference": 0.0119, "mean_absolute_difference_as_percent_of_the_mean_size": 1.1, "mean_absolute_difference_in_changes_between_members_as_percent_of_their_mean_size": 13.8}, "B2GP-PLYP-D3(BJ) against ωB97M-V": {"on_each_member's_sign": {"agree": 16, "disagree": 0}, "on_each_pair's_order": {"agree": 114, "disagree": 2, "too_close_to_tell": 4}, "mean_difference": 0.208, "mean_absolute_difference_as_percent_of_the_mean_size": 2.5, "mean_absolute_difference_in_changes_between_members_as_percent_of_their_mean_size": 12.3}, "CCSD(T) against ωB97M-V": {"on_each_member's_sign": {"agree": 8, "disagree": 0}, "on_each_pair's_order": {"agree": 28, "disagree": 0}, "mean_difference": 0.146, "mean_absolute_difference_as_percent_of_the_mean_size": 1.7, "mean_absolute_difference_in_changes_between_members_as_percent_of_their_mean_size": 5.8}}}, {"quantity": "the adiabatic ionisation energy, in eV", "methods_and_checks": ["Single points in PySCF, in a triple-zeta basis with diffuse functions (quadruple zeta for CCSD(T)), on ωB97X-D3(BJ) structures, with a shared spin–orbit shift and, unless the value is vertical, zero-point energy. A member may never have been made. Each ion has the lowest form that any start reached. Other isomers weren't searched for, and may lie lower. The check that follows covers only the members that are marked as within it. On 23 measured adiabatic ionisation energies of transition metals' compounds (small oxides, carbonyls, Cp compounds and three monofluorides), ωB97M-V is off by a mean of 0.22 eV (2.9%), which passes the limit of 5% that was set beforehand, as do its trends."], "members": [{"member": "RhCp(CO)2 (X = Cp)", "ωB97M-V": 7.28, "PBE0-D3(BJ)": 7.38, "r²SCAN-D4": 7.46, "B2GP-PLYP-D3(BJ)": 7.54}, {"member": "Rh(MeCp)(CO)2 (X = MeCp, methylcyclopentadienyl)", "ωB97M-V": 7.1, "PBE0-D3(BJ)": 7.17, "r²SCAN-D4": 7.24, "B2GP-PLYP-D3(BJ)": 7.34}, {"member": "Rh(EtCp)(CO)2 (X = EtCp, ethylcyclopentadienyl)", "ωB97M-V": 7.08, "PBE0-D3(BJ)": 7.15, "r²SCAN-D4": 7.22, "B2GP-PLYP-D3(BJ)": 7.31}, {"member": "Rh(C5Me5)(CO)2 (X = C5Me5, pentamethylcyclopentadienyl)", "ωB97M-V": 6.52, "PBE0-D3(BJ)": 6.56, "r²SCAN-D4": 6.59, "B2GP-PLYP-D3(BJ)": 6.67}, {"member": "Rh(allyl)(CO)2 (X = allyl, allyl)", "ωB97M-V": 7.7, "PBE0-D3(BJ)": 7.88, "r²SCAN-D4": 8.06, "B2GP-PLYP-D3(BJ)": 8.16, "CCSD(T)": 7.97}, {"member": "RhH(CO)2 (X = H)", "ωB97M-V": 7.87, "PBE0-D3(BJ)": 8.07, "r²SCAN-D4": 8.26, "B2GP-PLYP-D3(BJ)": 8.25, "CCSD(T)": 8.09}, {"member": "RhMe(CO)2 (X = Me)", "ωB97M-V": 7.69, "PBE0-D3(BJ)": 7.88, "r²SCAN-D4": 8.08, "B2GP-PLYP-D3(BJ)": 8.05, "CCSD(T)": 7.87}, {"member": "Rh(SiH3)(CO)2 (X = SiH3, silyl)", "ωB97M-V": 7.72, "PBE0-D3(BJ)": 7.88, "r²SCAN-D4": 8.04, "B2GP-PLYP-D3(BJ)": 8.1, "CCSD(T)": 7.97}, {"member": "RhF(CO)2 (X = F)", "ωB97M-V": 9.26, "PBE0-D3(BJ)": 9.44, "r²SCAN-D4": 9.58, "B2GP-PLYP-D3(BJ)": 9.73, "CCSD(T)": 9.56}, {"member": "RhCl(CO)2 (X = Cl)", "ωB97M-V": 9.17, "PBE0-D3(BJ)": 9.31, "r²SCAN-D4": 9.44, "B2GP-PLYP-D3(BJ)": 9.57, "CCSD(T)": 9.42}, {"member": "RhBr(CO)2 (X = Br)", "ωB97M-V": 9.04, "PBE0-D3(BJ)": 9.11, "r²SCAN-D4": 9.16, "B2GP-PLYP-D3(BJ)": 9.42, "CCSD(T)": 9.22}, {"member": "RhI(CO)2 (X = I)", "ωB97M-V": 8.74, "PBE0-D3(BJ)": 8.76, "r²SCAN-D4": 8.76, "B2GP-PLYP-D3(BJ)": 9.04, "CCSD(T)": 8.8}, {"member": "Rh(hfac)(CO)2 (X = hfac, hexafluoroacetylacetonato)", "ωB97M-V": 8.7, "PBE0-D3(BJ)": 8.8, "r²SCAN-D4": 8.9, "B2GP-PLYP-D3(BJ)": 9.14}, {"member": "Rh(thd)(CO)2 (X = thd, 2,2,6,6-tetramethyl-3,5-heptanedionato)", "ωB97M-V": 7.82, "PBE0-D3(BJ)": 7.89, "r²SCAN-D4": 7.97, "B2GP-PLYP-D3(BJ)": 8.25}, {"member": "Rh(Me-amd)(CO)2 (X = Me-amd, N,N'-dimethylacetamidinato)", "ωB97M-V": 7.15, "PBE0-D3(BJ)": 7.11, "r²SCAN-D4": 7.11, "B2GP-PLYP-D3(BJ)": 7.47}, {"member": "Rh(iPr-amd)(CO)2 (X = iPr-amd, N,N'-diisopropylacetamidinato)", "ωB97M-V": 7.03, "PBE0-D3(BJ)": 6.95, "r²SCAN-D4": 6.95, "B2GP-PLYP-D3(BJ)": 7.3}], "agreement": {"margin": 0.05, "all methods": {"on_each_member's_sign": {"agree": 16, "disagree": 0}, "on_each_pair's_order": {"agree": 107, "disagree": 5, "too_close_to_tell": 8}}, "PBE0-D3(BJ) against ωB97M-V": {"on_each_member's_sign": {"agree": 16, "disagree": 0}, "on_each_pair's_order": {"agree": 108, "disagree": 0, "too_close_to_tell": 12}, "mean_difference": 0.0919, "mean_absolute_difference_as_percent_of_the_mean_size": 1.4, "mean_absolute_difference_in_changes_between_members_as_percent_of_their_mean_size": 9.5}, "r²SCAN-D4 against ωB97M-V": {"on_each_member's_sign": {"agree": 16, "disagree": 0}, "on_each_pair's_order": {"agree": 108, "disagree": 4, "too_close_to_tell": 8}, "mean_difference": 0.184, "mean_absolute_difference_as_percent_of_the_mean_size": 2.5, "mean_absolute_difference_in_changes_between_members_as_percent_of_their_mean_size": 17.5}, "B2GP-PLYP-D3(BJ) against ωB97M-V": {"on_each_member's_sign": {"agree": 16, "disagree": 0}, "on_each_pair's_order": {"agree": 111, "disagree": 0, "too_close_to_tell": 9}, "mean_difference": 0.342, "mean_absolute_difference_as_percent_of_the_mean_size": 4.3, "mean_absolute_difference_in_changes_between_members_as_percent_of_their_mean_size": 10.9}, "CCSD(T) against ωB97M-V": {"on_each_member's_sign": {"agree": 8, "disagree": 0}, "on_each_pair's_order": {"agree": 25, "disagree": 0, "too_close_to_tell": 3}, "mean_difference": 0.214, "mean_absolute_difference_as_percent_of_the_mean_size": 2.5, "mean_absolute_difference_in_changes_between_members_as_percent_of_their_mean_size": 10.2}}}, {"quantity": "the adiabatic electron affinity, in eV", "methods_and_checks": ["Single points in PySCF, in a triple-zeta basis with diffuse functions (quadruple zeta for CCSD(T)), on ωB97X-D3(BJ) structures, with a shared spin–orbit shift and, unless the value is vertical, zero-point energy. A member may never have been made. Each ion has the lowest form that any start reached. Other isomers weren't searched for, and may lie lower. The check that follows covers only the members that are marked as within it. On 36 measured adiabatic electron affinities of transition metals' compounds (mostly oxides and carbonyls, with only two halides), ωB97M-V is off by a mean of 0.20 eV (9.8%), which passes the limit of 12% that was set beforehand, as do its trends."], "members": [{"member": "RhCp(CO)2 (X = Cp)", "ωB97M-V": 0.45, "PBE0-D3(BJ)": 0.56, "r²SCAN-D4": 0.77, "B2GP-PLYP-D3(BJ)": 0.64}, {"member": "Rh(MeCp)(CO)2 (X = MeCp, methylcyclopentadienyl)", "ωB97M-V": 0.43, "PBE0-D3(BJ)": 0.54, "r²SCAN-D4": 0.75, "B2GP-PLYP-D3(BJ)": 0.61}, {"member": "Rh(EtCp)(CO)2 (X = EtCp, ethylcyclopentadienyl)", "ωB97M-V": 0.42, "PBE0-D3(BJ)": 0.53, "r²SCAN-D4": 0.74, "B2GP-PLYP-D3(BJ)": 0.6}, {"member": "Rh(C5Me5)(CO)2 (X = C5Me5, pentamethylcyclopentadienyl)", "ωB97M-V": 0.27, "PBE0-D3(BJ)": 0.38, "r²SCAN-D4": 0.59, "B2GP-PLYP-D3(BJ)": 0.43}, {"member": "Rh(allyl)(CO)2 (X = allyl, allyl)", "ωB97M-V": 0.28, "PBE0-D3(BJ)": 0.45, "r²SCAN-D4": 0.6, "B2GP-PLYP-D3(BJ)": 0.44, "CCSD(T)": 0.39}, {"member": "RhH(CO)2 (X = H)", "ωB97M-V": 1.08, "PBE0-D3(BJ)": 1.26, "r²SCAN-D4": 1.46, "B2GP-PLYP-D3(BJ)": 1.39, "CCSD(T)": 1.27}, {"member": "RhMe(CO)2 (X = Me)", "ωB97M-V": 1.22, "PBE0-D3(BJ)": 1.36, "r²SCAN-D4": 1.49, "B2GP-PLYP-D3(BJ)": 1.52, "CCSD(T)": 1.43}, {"member": "Rh(SiH3)(CO)2 (X = SiH3, silyl)", "ωB97M-V": 1.5, "PBE0-D3(BJ)": 1.67, "r²SCAN-D4": 1.81, "B2GP-PLYP-D3(BJ)": 1.6, "CCSD(T)": 1.57}, {"member": "RhF(CO)2 (X = F)", "ωB97M-V": 1.87, "PBE0-D3(BJ)": 1.98, "r²SCAN-D4": 2.11, "B2GP-PLYP-D3(BJ)": 2.24, "CCSD(T)": 2.03}, {"member": "RhCl(CO)2 (X = Cl)", "ωB97M-V": 2.17, "PBE0-D3(BJ)": 2.25, "r²SCAN-D4": 2.37, "B2GP-PLYP-D3(BJ)": 2.46, "CCSD(T)": 2.3}, {"member": "RhBr(CO)2 (X = Br)", "ωB97M-V": 2.25, "PBE0-D3(BJ)": 2.32, "r²SCAN-D4": 2.42, "B2GP-PLYP-D3(BJ)": 2.5, "CCSD(T)": 2.37}, {"member": "RhI(CO)2 (X = I)", "ωB97M-V": 2.36, "PBE0-D3(BJ)": 2.4, "r²SCAN-D4": 2.49, "B2GP-PLYP-D3(BJ)": 2.55, "CCSD(T)": 2.44}, {"member": "Rh(hfac)(CO)2 (X = hfac, hexafluoroacetylacetonato)", "ωB97M-V": 1.74, "PBE0-D3(BJ)": 1.88, "r²SCAN-D4": 2.02, "B2GP-PLYP-D3(BJ)": 1.8}, {"member": "Rh(thd)(CO)2 (X = thd, 2,2,6,6-tetramethyl-3,5-heptanedionato)", "ωB97M-V": 0.6, "PBE0-D3(BJ)": 0.69, "r²SCAN-D4": 0.85, "B2GP-PLYP-D3(BJ)": 0.83}, {"member": "Rh(Me-amd)(CO)2 (X = Me-amd, N,N'-dimethylacetamidinato)", "ωB97M-V": 0.26, "PBE0-D3(BJ)": 0.39, "r²SCAN-D4": 0.54, "B2GP-PLYP-D3(BJ)": 0.45}, {"member": "Rh(iPr-amd)(CO)2 (X = iPr-amd, N,N'-diisopropylacetamidinato)", "ωB97M-V": 0.31, "PBE0-D3(BJ)": 0.42, "r²SCAN-D4": 0.58, "B2GP-PLYP-D3(BJ)": 0.48}], "agreement": {"margin": 0.05, "all methods": {"on_each_member's_sign": {"agree": 16, "disagree": 0}, "on_each_pair's_order": {"agree": 108, "disagree": 0, "too_close_to_tell": 12}}, "PBE0-D3(BJ) against ωB97M-V": {"on_each_member's_sign": {"agree": 16, "disagree": 0}, "on_each_pair's_order": {"agree": 111, "disagree": 0, "too_close_to_tell": 9}, "mean_difference": 0.117, "mean_absolute_difference_as_percent_of_the_mean_size": 10.9, "mean_absolute_difference_in_changes_between_members_as_percent_of_their_mean_size": 4.7}, "r²SCAN-D4 against ωB97M-V": {"on_each_member's_sign": {"agree": 16, "disagree": 0}, "on_each_pair's_order": {"agree": 109, "disagree": 0, "too_close_to_tell": 11}, "mean_difference": 0.274, "mean_absolute_difference_as_percent_of_the_mean_size": 25.5, "mean_absolute_difference_in_changes_between_members_as_percent_of_their_mean_size": 7.9}, "B2GP-PLYP-D3(BJ) against ωB97M-V": {"on_each_member's_sign": {"agree": 16, "disagree": 0}, "on_each_pair's_order": {"agree": 109, "disagree": 0, "too_close_to_tell": 11}, "mean_difference": 0.208, "mean_absolute_difference_as_percent_of_the_mean_size": 19.3, "mean_absolute_difference_in_changes_between_members_as_percent_of_their_mean_size": 10.0}, "CCSD(T) against ωB97M-V": {"on_each_member's_sign": {"agree": 8, "disagree": 0}, "on_each_pair's_order": {"agree": 28, "disagree": 0}, "mean_difference": 0.134, "mean_absolute_difference_as_percent_of_the_mean_size": 8.4, "mean_absolute_difference_in_changes_between_members_as_percent_of_their_mean_size": 7.2}}}, {"quantity": "the peak of the total cross section for ionisation by electrons, in Å²", "methods_and_checks": ["The binary-encounter-Bethe (BEB) model, on PySCF's Hartree–Fock orbitals with its threshold moved to DFT's ionisation energy, or on G₀W₀'s levels from ωB97X-D3(BJ). Both have core potentials beyond Ne. On 1 measured peak cross section of a transition metal's compound, BEB on Hartree–Fock's levels is off by 0.30 Å² (2.0%), but that is too few to judge."], "members": [{"member": "RhCp(CO)2 (X = Cp)", "BEB on Hartree–Fock's levels": 20.3, "BEB on G₀W₀'s levels": 24.1}, {"member": "Rh(MeCp)(CO)2 (X = MeCp, methylcyclopentadienyl)", "BEB on Hartree–Fock's levels": 22.8, "BEB on G₀W₀'s levels": 27.1}, {"member": "Rh(EtCp)(CO)2 (X = EtCp, ethylcyclopentadienyl)", "BEB on Hartree–Fock's levels": 25.3, "BEB on G₀W₀'s levels": 29.9}, {"member": "Rh(C5Me5)(CO)2 (X = C5Me5, pentamethylcyclopentadienyl)", "BEB on Hartree–Fock's levels": 33.1, "BEB on G₀W₀'s levels": 39.2}, {"member": "Rh(allyl)(CO)2 (X = allyl, allyl)", "BEB on Hartree–Fock's levels": 17.8, "BEB on G₀W₀'s levels": 20.9}, {"member": "RhH(CO)2 (X = H)", "BEB on Hartree–Fock's levels": 11.3, "BEB on G₀W₀'s levels": 13.4}, {"member": "RhMe(CO)2 (X = Me)", "BEB on Hartree–Fock's levels": 13.7, "BEB on G₀W₀'s levels": 16.1}, {"member": "Rh(SiH3)(CO)2 (X = SiH3, silyl)", "BEB on Hartree–Fock's levels": 14.9, "BEB on G₀W₀'s levels": 17.5}, {"member": "RhF(CO)2 (X = F)", "BEB on Hartree–Fock's levels": 10.7, "BEB on G₀W₀'s levels": 12.7}, {"member": "RhCl(CO)2 (X = Cl)", "BEB on Hartree–Fock's levels": 13.0, "BEB on G₀W₀'s levels": 15.1}, {"member": "RhBr(CO)2 (X = Br)", "BEB on Hartree–Fock's levels": 13.8, "BEB on G₀W₀'s levels": 15.9}, {"member": "RhI(CO)2 (X = I)", "BEB on Hartree–Fock's levels": 14.8, "BEB on G₀W₀'s levels": 17.2}, {"member": "Rh(hfac)(CO)2 (X = hfac, hexafluoroacetylacetonato)", "BEB on Hartree–Fock's levels": 24.3, "BEB on G₀W₀'s levels": 29.5}, {"member": "Rh(thd)(CO)2 (X = thd, 2,2,6,6-tetramethyl-3,5-heptanedionato)", "BEB on Hartree–Fock's levels": 38.5, "BEB on G₀W₀'s levels": 45.3}, {"member": "Rh(Me-amd)(CO)2 (X = Me-amd, N,N'-dimethylacetamidinato)", "BEB on Hartree–Fock's levels": 24.0, "BEB on G₀W₀'s levels": 28.4}, {"member": "Rh(iPr-amd)(CO)2 (X = iPr-amd, N,N'-diisopropylacetamidinato)", "BEB on Hartree–Fock's levels": 33.9, "BEB on G₀W₀'s levels": 40.0}], "agreement": {"BEB on G₀W₀'s levels against BEB on Hartree–Fock's levels": {"on_each_member's_sign": {"agree": 16, "disagree": 0}, "on_each_pair's_order": {"agree": 119, "disagree": 1}, "mean_difference": 3.76, "mean_absolute_difference_as_percent_of_the_mean_size": 18.1, "mean_absolute_difference_in_changes_between_members_as_percent_of_their_mean_size": 19.2}}}, {"quantity": "the mean static electronic polarisability, in Å³", "methods_and_checks": ["ωB97M-V without its VV10 term, in PySCF, with all electrons in x2c-TZVPPall and diffuse functions. The polarisability is the electronic part alone, from the dipole in small static fields. The check that follows covers only the members that are marked as within it. On 16 measured polarisabilities (of hydrides, halides, three metallocenes and OsO4), ωB97M-V is off by a mean of 0.31 Å³ (3.6%), which passes the limit of 6% that was set beforehand, as do its trends."], "members": [{"member": "RhCp(CO)2 (X = Cp)", "ωB97M-V": 17.3}, {"member": "Rh(MeCp)(CO)2 (X = MeCp, methylcyclopentadienyl)", "ωB97M-V": 19.2}, {"member": "Rh(EtCp)(CO)2 (X = EtCp, ethylcyclopentadienyl)", "ωB97M-V": 20.8}, {"member": "Rh(C5Me5)(CO)2 (X = C5Me5, pentamethylcyclopentadienyl)", "ωB97M-V": 26.5}, {"member": "Rh(allyl)(CO)2 (X = allyl, allyl)", "ωB97M-V": 15.0}, {"member": "RhH(CO)2 (X = H)", "ωB97M-V": 10.4}, {"member": "RhMe(CO)2 (X = Me)", "ωB97M-V": 11.9}, {"member": "Rh(SiH3)(CO)2 (X = SiH3, silyl)", "ωB97M-V": 14.4}, {"member": "RhF(CO)2 (X = F)", "ωB97M-V": 8.95}, {"member": "RhCl(CO)2 (X = Cl)", "ωB97M-V": 11.7}, {"member": "RhBr(CO)2 (X = Br)", "ωB97M-V": 13.1}, {"member": "RhI(CO)2 (X = I)", "ωB97M-V": 15.5}, {"member": "Rh(hfac)(CO)2 (X = hfac, hexafluoroacetylacetonato)", "ωB97M-V": 20.4}, {"member": "Rh(thd)(CO)2 (X = thd, 2,2,6,6-tetramethyl-3,5-heptanedionato)", "ωB97M-V": 31.1}, {"member": "Rh(Me-amd)(CO)2 (X = Me-amd, N,N'-dimethylacetamidinato)", "ωB97M-V": 19.4}, {"member": "Rh(iPr-amd)(CO)2 (X = iPr-amd, N,N'-diisopropylacetamidinato)", "ωB97M-V": 26.4}]}]}